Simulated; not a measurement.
{"formula": "Li6TeO6", "space_group": "R-3", "property": "effective masses", "method": {"name": "r²SCAN without spin–orbit coupling or phonons, as the bare bands' conductivity masses, averaged over each edge's carriers at 300 K", "program": "The DFT code and BoltzTraP2 26.3.1", "known_error": "We have no test on bands as narrow as its holes', whose masses depend strongly on the functional, and whose real carriers often hop as small polarons, while in our tests the electrons' masses of 12 semiconductors were 8% off HSE06's."}, "notes": ["A carrier's mass is the harmonic mean over directions.", "The distance to the next band is the least at one k-point, among the states within 0.1 eV of the edge.", "Coordinates of k are in the reciprocal axes of the conventional cell.", "The remaining notes are on the crystal's structure and ground state.", "The gap in r²SCAN is typically 20 to 30% too narrow, by our tests."], "caution": "The crystal's structure or ground state is in some doubt; see the notes after the results.", "values": {"electron_mass_mₑ": 0.61, "electron_masses_by_direction_mₑ": {"in the ab plane": 0.64, "along c": 0.57}, "electron_density_of_states_mass_mₑ": 0.6, "effective_density_of_conduction_states_at_300_K_per_cm3": 1.2e+19, "conduction_bottom_at": "Γ", "distance_to_the_next_conduction_band_eV": 2.74, "hole_mass_mₑ": 5.4, "hole_masses_by_direction_mₑ": {"in the ab plane": 5.4, "along c": 5.3}, "hole_density_of_states_mass_mₑ": 19, "effective_density_of_valence_states_at_300_K_per_cm3": 2.1e+21, "valence_top_at": "near k = (0.69, 0.08, 0.12)", "distance_to_the_next_valence_band_eV": 0.03}, "structure": {"cell": {"a": 7.885, "c": 6.955}, "sites": [["Li", "18f", 0.0935, 0.3988, -0.0068], ["Te", "3a", 0, 0, 0], ["O", "18f", 0.1086, 0.6034, 0.8262]], "relaxed_in": "r²SCAN", "starting_structure": "a calculated one from the Alexandria database"}, "ground_state": {"method": "r²SCAN", "program": "dft", "energy_above_hull_meV_per_atom": 0, "magnetic_order": "none"}, "notes_on_the_results": {"notes": ["The valence band comes within 0.02 eV of its top at a point near k = (0.63, 0.25, 0) too.", "The remaining notes are on the crystal's structure and ground state.", "The crystal's relaxation moved far from the starting structure.", "Learned potentials relaxed some other structures of this formula and put them higher, and DFT didn't calculate them, so one may still be lower."]}, "run_times": {"this_property": ["r²SCAN single point with band energies, 2 runs (13 atoms, 100 k-points): 6 s (bands at 1 k-point) and 14 s (bands at 90 k-points) on 4 vCPUs (Intel Xeon).", "r²SCAN single point with band energies, 4 runs (13 atoms, 100 k-points): from 7 s (bands at 222 k-points) to 12 s (bands at 320 k-points) on 16 vCPUs (Intel Xeon), summing to 40 s.", "BoltzTraP2, band interpolation and Boltzmann transport (13 atoms, 4 bands, 578 irreducible k-points): 8 s on 4 vCPUs (AMD EPYC).", "Together these used 13 vCPU-minutes."]}}